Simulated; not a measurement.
{"formula": "TlNp2Br8", "space_group": "P-1", "property": "plasma frequency and Fermi velocity", "method": {"name": "r²SCAN+U (U = 1 eV on Np)", "program": "The DFT code and BoltzTraP2 26.3.1", "known_error": "In our tests on 28 metals, its plasma frequencies missed the measured ones by 13% in the median and were mostly too high, most of all in the magnets Fe and FeSn, at 1.7 and 2.6 times the measured."}, "notes": ["BoltzTraP2 interpolated the bands from 2576 irreducible k-points. The sums over the Fermi surface are at 300 K, without spin–orbit coupling. The plasma frequency is Drude's, unscreened. All electrons are taken to have one mean free path λ, which isn't calculated. Correlations that make electrons heavier are left out.", "In reality an actinide's 5f bands are much changed by spin–orbit coupling and by correlation, which are left out, so these figures are only a rough guide wherever those bands reach the Fermi level.", "These figures depend on the U, and this method can leave a real Mott insulator metallic.", "These are the figures of the magnetic order that is given, and can change much with that order.", "The remaining notes are on the crystal's structure and ground state.", "The ground state's moments on neptunium are the spins alone, without the orbital moments that spin–orbit coupling brings. The real moments on neptunium, and their order, may be quite different, or they may vanish.", "An order of f orbitals can distort a crystal far more here than it really does.", "r²SCAN+U can choose the wrong magnetic order, or give one to a crystal that really has none."], "caution": "Some of these results are doubtful; see the notes after them.", "structure": {"cell": {"a": 5.908, "b": 7.519, "c": 8.374, "alpha": 111.27, "beta": 93.97, "gamma": 96.46}, "sites": [["Tl", "1a", 0, 0, 0], ["Np", "2i", 0.4797, 0.6709, 0.3129], ["Br", "2i", 0.0152, 0.6968, 0.2152], ["Br", "2i", 0.2228, 0.3759, 0.4166], ["Br", "2i", 0.3401, 0.9337, 0.6391], ["Br", "2i", 0.4775, 0.7044, 0.9544]], "relaxed_in": "r²SCAN+U (U = 1 eV on Np)", "starting_structure": "a calculated one from the Alexandria database"}, "values": {"plasma_frequency_eV": 0.39, "rms_fermi_velocity_1e5_m_per_s": 0.87, "resistivity_times_mean_free_path_1e-16_ohm_m2": 300, "lowest_plasma_frequency_eV": 0.16, "highest_plasma_frequency_eV": 0.62, "resistivity_times_mean_free_path_along_best_axis_1e-16_ohm_m2": 129, "resistivity_times_mean_free_path_along_worst_axis_1e-16_ohm_m2": null, "spin_polarisation_of_current_percent": 100}, "ground_state": {"method": "r²SCAN+U", "program": "dft", "energy_above_hull_meV_per_atom": 52, "magnetic_order": "ferromagnetic", "kind_of_order_is_decided_in_this_method": false}, "notes_on_the_results": {"notes": ["The plasma frequency is 0.62 eV at 12° from b, 0.23 at 13° from the normal to the bc plane and 0.16 normal to the ab plane, with a root mean square of 0.39.", "The resistivity times λ is 129 × 10⁻¹⁶ Ω m² at 9° from b, 643 at 11° from the normal to the bc plane and 1400 normal to the ab plane, with a harmonic mean of 300. A product of over 999 isn't given as a value, since it is only rough, and the k-mesh's noise can make it far too low.", "The mean plasma frequency is 0.39 eV for the majority spin and 0.00 eV for the minority spin, which add in squares. In these sums the two spins have 0.24 and 0.00 states per eV and atom. With one relaxation time, the current's spin polarisation is 100%, in favour of the majority spin.", "A plasma frequency under 0.2 eV may be mostly the k-mesh's noise.", "The remaining notes are on the crystal's structure and ground state.", "The crystal's relaxation moved far from the starting structure.", "The crystal's relaxation began in space group C2/m with 11 atoms in the primitive cell, and didn't keep that symmetry.", "The magnetic order is undecided, since the lowest states are too close to rank with confidence.", "The crystal comes out as a metal with its U, which suits insulators: a U favours moments, and an order of charges or orbitals that would open a gap can be missed.", "Spin–orbit coupling takes the ground state's density of states at the Fermi level from 0.31 to 0.40 per eV per atom."]}, "run_times": {"this_property": ["r²SCAN+U single point with band energies, 12 runs (11 atoms, 360 k-points, spin-polarised): from 2.0 min (bands at 320 k-points) to 7.0 min (bands at 516 k-points) on 16 vCPUs, summing to 62 min.", "BoltzTraP2, band interpolation and Boltzmann transport, 4 runs (11 atoms, 5 bands): from 2 s (122 irreducible k-points) to 26 s (2,576 irreducible k-points) on 4 vCPUs, summing to 36 s.", "Together these used 17 vCPU-hours."]}}